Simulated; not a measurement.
{"title": "A matched pair for the selective deposition of Mo: MoO₂Cl₂, with aniline as the inhibitor, on Ru(10-10) and on HfO₂", "precursor": "MoO₂Cl₂ [dichlorodioxomolybdenum]", "inhibitor": "aniline", "co-reactant": "H₂ [hydrogen]", "series": ["Selective deposition: MoO₂Cl₂ [dichlorodioxomolybdenum], after aniline, on two surfaces. The first is each member in turn, and the second is amorphous HfO₂ with 6.7 OH per nm²"], "method": "Plane-wave PAW DFT, on periodic slabs. Learned potentials quenched any glass and proposed the poses and paths, and r²SCAN+rVV10 refined the lowest, so it gives the structures, bond lengths and charges. The other functionals' energies are single points on those structures, with hybrids only where the slab has a gap. A lower pose or path may exist, and only a few sorts of first reaction were searched. On a layer those were up to three sorts at what is left of the surface, and one attack on the inhibitor.", "known_errors": "Such calculations failed our test of whether they predict a measured selectivity. A kinetic rule, which we fixed beforehand, turned their energies into a call of growth on one surface, on the other, or with no selectivity. It was right for 22 of 50 published cases (44%), where always saying “no selectivity” is right for 25. Of the 25 selective cases it got 6 and had 3 backwards, and it called 9 of the other 25 selective. Where all the functionals agreed it was right for 19 of 38. On 24 further cases it got 11, as does that same guess. This tests the slabs, the energies and that rule together, and says nothing of any one energy's accuracy. The simpler comparisons of rates that are given here weren't tested themselves, and neither they nor the methods' agreement should be read as a forecast of whether or where a film grows. Each surface is one small, ideal patch, which is taken to stay as it is. A rate is that of the most reactive site that was found, however scarce, so a face with few such sites can seem as reactive as one with many. Steps, grain boundaries, dirt, later reactions, the precursor's decomposition in the gas and the growth of nuclei are left out, so a ratio of first steps' rates isn't a film's selectivity. This method's transition states missed our check against measurements: r²SCAN+rVV10 put 18 of 19, mostly of small molecules on silicon and metals, lower against the gas than experiments do, and was off by 0.38 eV on average (76% of their mean size, or 3.7 decades in a rate at 250 °C), and rev-vdW-DF2 by 0.30 eV (59%). A second check judged r²SCAN+rVV10's mean errors by pass marks that we fixed beforehand. Its measurements are mostly of small molecules, and its desorptions mostly of weakly bound ones, near 200 K. The 55 free-energy barriers to desorption from metals were 22% off, mostly too high, which passes, but is no better than guessing one value for all (rev-vdW-DF2 was 30% off, mostly too low, and misses). Without Au and Ag r²SCAN+rVV10's error is 32%, which would miss. The 31 on bare oxides and graphite were 18% off, which passes (rev-vdW-DF2 was 29% off, and misses). The 20 prefactors of desorption were 1.5 decades off, mostly too high, which only just passes, but is no better than guessing one value for all. The 16 free-energy barriers to a first reaction on metals were 26% off, mostly too low, which misses (rev-vdW-DF2 was 26% off, mostly too low, and misses). The 14 free-energy barriers to a layer's decomposition on metals were 51% off, mostly too high, which misses, and is no better than guessing one value for all (rev-vdW-DF2 was 50% off, and misses). The worst was four times too high, in a perfect layer that left its fragments no free site, and 3 more layers gave no value. The 10 chances that a precursor reacts at a collision were 4.2 decades off, too high in 8, which misses, and is no better than guessing one value for all (rev-vdW-DF2 was 4.0 decades off, too high in 8, and misses). About half of those references are our estimates from the dose that saturates a face, whereas the calculation is for its best site. The 12 chances that H₂ or CH₄ reacts at a collision with a metal were 1.6 decades off, too high in 12, which passes (rev-vdW-DF2 was 1.0 decades off, too high in 10, and passes). The 43 full layers' densities were 27% off, which misses. On metals the outcome was right for 42 of 43 molecules that react on heating, and 18 of 27 that leave whole, which misses. Another 5 of its slowest cases hadn't ended. No rate was checked for a precursor of Mo, Ru or Hf, on a native oxide, or for any precursor on a layer.", "definitions": "Energies are electronic ones, in eV, with no zero-point term. A binding energy, a top and a reaction energy count from the surface and the molecule apart, and are negative where they lie lower. A reaction's top is its highest saddle, or what stands in for one, and its products may lie higher still. Its barrier is that top above the whole molecule's bound state, as it's given. No barrier was searched between that state and the gas or a path's start, so the desorption barrier is taken as the binding's size. A reaction's values are those of the site where its path was followed, and its product may lie lower at another. A table of the fastest reaction's rates takes each method's own fastest at each temperature. But on a layer each reaction's way in from the gas was followed too, and gives the top where it's the harder step. A layer's loss counts from the intact layer, with any co-reactant apart. It's that of one of the better-held molecules, so a weaker one may go sooner, and the last ones later. A method that has no value for it is given r²SCAN+rVV10's in the fates. Those and the uptakes are a freshly dosed layer's, before any co-reactant. A star marks what is bound to the surface, and ·H a molecule or ligand that has taken up a hydrogen.", "rates": {"about": "Rates are by transition-state theory, from each named method's energies on r²SCAN+rVV10's structures, with a value for each temperature. The spread is the range of the methods' logarithms. rev-vdW-DF2 and optB88-vdW are close kin, so their agreement shows little. Gases are ideal, with their translation, rigid rotation, symmetry number and spin. Calculated vibrations are r²SCAN+rVV10's harmonic ones, of the whole molecule and of the surface's light atoms that it engages. A small imaginary one counts as real, and any under 50 cm⁻¹ is raised to that. Vibrations from the clean face are r²SCAN+rVV10's harmonic ones for the same sort of state without the inhibitor, so they leave out any entropy that crowding takes. Estimated vibrations come from a rule of ours, which turns a gas's rigid motions into soft vibrations and is fitted to calculated ones, so their prefactors are only typical ones. On 919 calculated states, most of them outside that fit, it misses the free energy's thermal part by 12% on average (about 13-fold in a rate at 280 °C), and by far more with bulky ligands, so it's shifted to match a like calculated state where there is one. Every site is taken to cover 0.2 nm², to match the calculated one, to ignore its neighbours and to trap each molecule that strikes it while it's empty. Desorption follows from that by detailed balance. “At once” marks a constant over kT/h, about 10¹³ s⁻¹, where this theory fails and no spread is given. A reaction's rate is how fast an unreacted site is converted for good, if that were its only reaction. A product can fall back until its by-product leaves, or until a further step uses it up, which is assumed to take a second. Only the time that a site spends unreacted is counted, so a rate can exceed that step's. A layer's group that leaves as a molecule counts as lost only once it's in the gas. An H atom that splits off an arriving molecule on a metal is assumed not to return. The rate includes the wait for a molecule, so it can't exceed the collisions, and methods that all reach that limit may still differ on the barrier. Tunnelling, other conformers and a weakly bound molecule's free gliding are left out, so the spread isn't the whole error. These are single steps on an ideal face, and not rates of growth.", "celsius": [250, 400, 550], "pressures_Pa": {"precursor": 10, "inhibitor": 100, "co-reactant": 100}}, "surfaces": {"Ru(10-10)": {"is": "bare Ru(10-10)", "note": "In r²SCAN+rVV10 this slab is slightly lower with weak magnetic moments, which are probably an artefact of the functional.", "work_function_eV": {"r²SCAN+rVV10": 4.86}}, "HfO₂": {"is": "amorphous HfO₂ with 6.7 OH per nm²", "note": "This is one patch of 1.2 nm² of one glass, whose sites differ from each other and from other patches'.", "slab's_band_edges_from_the_vacuum_eV": {"r²SCAN+rVV10": {"highest_filled": -5.69, "lowest_empty": -1.4}, "HSE06-D3(BJ)": {"highest_filled": -6.39, "lowest_empty": -1.07}}}}, "precursor_on_the_clean_surfaces": {"Ru(10-10)": {"cell": "0.92 nm², 64 atoms before the gas, 3×3 k-points and 540 eV", "whole_molecule": {"held_by": "4 bonds between its Mo and the face's Ru, 4 bonds between its O and the face's Ru and 4 bonds between its Cl and the face's Ru", "shortest_distances_Å": {"its Mo to the face's Ru": 2.55, "its O to the face's Ru": 1.99, "its Cl to the face's Ru": 2.49}, "its_most_stretched_bond": "Mo–Cl, by 15%", "bader_charge_of_the_bound_molecule_e": -1.48, "binding_energy_eV": {"r²SCAN+rVV10": -4.79, "rev-vdW-DF2": -4.43, "optB88-vdW": -4.32, "spread": "0.47 eV (10%)"}, "vibrations": "calculated", "desorption": {"log10_prefactor_per_second_at_400_C": 17.6, "log10_rate_constant_per_second": {"r²SCAN+rVV10": [-27.4, -17.3, -11.0], "rev-vdW-DF2": [-23.9, -14.6, -8.8], "optB88-vdW": [-22.9, -13.8, -8.1], "spread": [4.5, 3.5, 2.9]}}}, "fastest_reaction_by_r²SCAN+rVV10_at_400_C": {"equation": "MoO₂Cl₂ → MoO₂Cl* + Cl*", "doubts": ["Some of these results are doubtful; see the notes after them."], "sort": "scission of its Mo–Cl bond", "bader_charge_of_the_gas's_atoms_at_its_end_e": -1.08, "reaction_energy_eV": {"r²SCAN+rVV10": -4.47, "rev-vdW-DF2": -4.05, "optB88-vdW": -3.96, "spread": "0.51 eV (11%)"}, "vibrations": "calculated", "notes_on_the_results": {"doubts": ["No barrier was found on the path to its product. By r²SCAN+rVV10 at 400 °C its product mostly falls back, so its rate rests on the assumed further step, and would be higher if that is quicker, as when its parts move apart on the metal or one of them desorbs."]}}, "other_reactions": [{"equation": "MoO₂Cl₂ → MoOCl₂* + O*", "doubts": ["Some of these results are doubtful; see the notes after them."], "r²SCAN+rVV10": {"reaction_energy_eV": -4.32}, "notes_on_the_results": {"doubts": ["At 400 °C its product mostly falls back.", "One of its bonds parts where no saddle was located, so its saddle is that of another stage.", "Its reaction energy is that of a lower form of the product, to which no way was calculated."]}}]}, "HfO₂": {"cell": "1.19 nm², 105 atoms before the gas, 1×1 k-points and 540 eV", "doubts": ["Some of these results are doubtful; see the notes after them."], "whole_molecule": {"held_by": "2 bonds between its Mo and the face's O, 1 bond between its O and the face's Hf, 1 hydrogen bond between its Cl and the face's H and 1 hydrogen bond between its O and the face's H", "shortest_distances_Å": {"its Mo to the face's O": 2.07, "its O to the face's Hf": 2.21, "its Cl to the face's H": 2.14}, "its_most_stretched_bond": "Mo–Cl, by 9%", "bader_charge_of_the_bound_molecule_e": -0.22, "binding_energy_eV": {"r²SCAN+rVV10": -1.92, "rev-vdW-DF2": -1.5, "optB88-vdW": -1.7, "HSE06-D3(BJ)": -1.88, "ωB97M-V": -1.86, "spread": "0.42 eV (22%)"}, "vibrations": "calculated", "desorption": {"log10_prefactor_per_second_at_400_C": 18.1, "log10_rate_constant_per_second": {"r²SCAN+rVV10": [0.8, 4.7, 7.1], "rev-vdW-DF2": [4.8, 7.8, 9.7], "optB88-vdW": [3.0, 6.4, 8.5], "HSE06-D3(BJ)": [5.0, 7.4], "ωB97M-V": [1.4, 5.1, 7.5]}}}, "fastest_reaction_by_r²SCAN+rVV10_at_400_C": {"equation": "O–H* + MoO₂Cl₂ → O–MoO₂Cl* + HCl", "doubts": ["Some of these results are doubtful; see the notes after them."], "sort": "exchange of its Cl with the face's O–H", "lengths_at_its_top_Å": {"O–H, parting": 1.37, "H–Cl, forming": 1.44, "Mo–O, forming": 1.89}, "reaction_energy_with_the_by_product_in_the_gas_eV": {"r²SCAN+rVV10": -1.02, "rev-vdW-DF2": -0.77, "optB88-vdW": -0.89, "HSE06-D3(BJ)": -1.1, "ωB97M-V": -1.01, "spread": "0.33 eV (32%)"}, "the_same_with_the_product_settled_to_a_lower_form_which_the_rates_do_not_use_eV": {"r²SCAN+rVV10": -1.22, "rev-vdW-DF2": -0.93, "optB88-vdW": -1.05, "HSE06-D3(BJ)": -1.31, "ωB97M-V": -1.21, "spread": "0.38 eV (31%)"}, "desorption_barrier_of_the_by_product_eV": {"r²SCAN+rVV10": 0.36, "rev-vdW-DF2": 0.33, "optB88-vdW": 0.36, "HSE06-D3(BJ)": 0.38, "ωB97M-V": 0.28, "spread": "0.10 eV (28%)"}, "vibrations": "calculated", "log10_prefactor_per_second_at_400_C": 12.4, "notes_on_the_results": {"doubts": ["An approximate top stands in for its transition state, so its rate is rough.", "Its top is a saddle that a separate search of ours found, and wasn't converged again here."]}}, "other_reactions": [{"equation": "MoO₂Cl₂ → MoO₂Cl* + Cl*", "doubts": ["Some of these results are doubtful; see the notes after them."], "r²SCAN+rVV10": {"reaction_energy_eV": -1.87}, "notes_on_the_results": {"doubts": ["At 400 °C its product mostly falls back.", "One of its bonds parts where no saddle was located, so its saddle is that of another stage.", "Its saddle is very loose, or another motion's."]}}, {"equation": "O–H* + MoO₂Cl₂ → O–MoOCl₂(OH)*", "doubts": ["Some of these results are doubtful; see the notes after them."], "r²SCAN+rVV10": {"reaction_energy_eV": -1.96}, "notes_on_the_results": {"doubts": ["At 400 °C its product mostly falls back.", "Its reaction energy is that of a lower form of the product, to which no way was calculated."]}}], "notes_on_the_results": {"doubts": ["D3's coefficients for Mo switch near these structures, by a step of about 0.09 eV for each such atom, so HSE06-D3(BJ)'s values are less sure."]}}}, "inhibitor_on_the_clean_surfaces": {"Ru(10-10)": {"cell": "0.92 nm², 64 atoms before the gas, 3×3 k-points and 510 eV", "whole_molecule": {"held_by": "6 bonds between its C and the face's Ru and 1 bond between its N and the face's Ru", "shortest_distances_Å": {"its C to the face's Ru": 2.14, "its N to the face's Ru": 2.16}, "its_most_stretched_bond": "C–C, by 6%", "bader_charge_of_the_bound_molecule_e": -0.43, "binding_energy_eV": {"r²SCAN+rVV10": -3.16, "rev-vdW-DF2": -2.88, "optB88-vdW": -2.62, "spread": "0.54 eV (17%)"}, "vibrations": "calculated", "desorption": {"log10_prefactor_per_second_at_400_C": 19.0, "log10_rate_constant_per_second": {"r²SCAN+rVV10": [-11.0, -4.3, -0.1], "rev-vdW-DF2": [-8.3, -2.2, 1.6], "optB88-vdW": [-5.8, -0.3, 3.2], "spread": [5.2, 4.0, 3.3]}}}, "fastest_reaction_by_r²SCAN+rVV10_at_400_C": {"equation": "aniline → C₆H₆N* + H*, by C–H scission", "doubts": ["Some of these results are doubtful; see the notes after them."], "sort": "scission of one of its C–H bonds", "lengths_at_its_top_Å": {"C–H, parting": 1.51}, "bader_charge_of_the_gas's_atoms_at_its_end_e": -0.89, "reaction_energy_eV": {"r²SCAN+rVV10": -3.59, "rev-vdW-DF2": -3.28, "optB88-vdW": -2.94, "spread": "0.65 eV (18%)"}, "vibrations": "calculated", "log10_prefactor_per_second_at_400_C": 13.2, "notes_on_the_results": {"doubts": ["By r²SCAN+rVV10 at 400 °C its H could return within a second, so its rate holds only if that H is carried off."]}}, "other_reactions": [{"equation": "aniline → NHPh* + H*, by N–H scission", "doubts": ["Some of these results are doubtful; see the notes after them."], "r²SCAN+rVV10": {"reaction_energy_eV": -3.8}, "notes_on_the_results": {"doubts": ["Its reaction energy is that of a lower form of the product, to which no way was calculated."]}}]}, "HfO₂": {"cell": "1.19 nm², 105 atoms before the gas, 1×1 k-points and 540 eV", "whole_molecule": {"held_by": "1 bond between its N and the face's Hf and 1 hydrogen bond between its H and the face's O", "shortest_distances_Å": {"its N to the face's Hf": 2.45, "its H to the face's O": 1.93}, "bader_charge_of_the_bound_molecule_e": 0.05, "binding_energy_eV": {"r²SCAN+rVV10": -1.4, "rev-vdW-DF2": -1.18, "optB88-vdW": -1.42, "HSE06-D3(BJ)": -1.54, "ωB97M-V": -1.5, "spread": "0.36 eV (26%)"}, "vibrations": "calculated", "desorption": {"log10_prefactor_per_second_at_400_C": 18.1, "log10_rate_constant_per_second": {"r²SCAN+rVV10": [6.0, 8.7, 10.4], "rev-vdW-DF2": [8.1, 10.3, 11.7], "optB88-vdW": [5.8, 8.6, 10.3], "HSE06-D3(BJ)": [4.7, 7.7, 9.6], "ωB97M-V": [5.1, 8.0, 9.8], "spread": [3.4, 2.6, 2.1]}}}, "fastest_reaction_by_r²SCAN+rVV10_at_400_C": {"equation": "OH* + aniline → NHPh* + H₂O", "sort": "condensation of its N–H with the face's O–H group", "lengths_at_its_top_Å": {"N–H, parting": 1.44, "H–O, forming": 1.11, "Hf–N, forming": 2.28}, "reaction_energy_with_the_by_product_in_the_gas_eV": {"r²SCAN+rVV10": 0.28, "rev-vdW-DF2": 0.39, "optB88-vdW": 0.29, "HSE06-D3(BJ)": 0.1, "ωB97M-V": 0.25, "spread": "0.29 eV (104%)"}, "desorption_barrier_of_the_by_product_eV": {"r²SCAN+rVV10": 0.63, "rev-vdW-DF2": 0.58, "optB88-vdW": 0.65, "HSE06-D3(BJ)": 0.58, "ωB97M-V": 0.6, "spread": "0.07 eV (11%)"}, "vibrations": "calculated", "log10_prefactor_per_second_at_400_C": 13.3}, "other_reactions": [{"equation": "aniline → aniline*, which only swaps a proton with the face", "doubts": ["Some of these results are doubtful; see the notes after them."], "r²SCAN+rVV10": {"reaction_energy_eV": -1.37}, "notes_on_the_results": {"doubts": ["At 400 °C its product mostly falls back.", "Its saddle is very loose, or another motion's.", "Bonds other than its own changed too, and the energies include that.", "Its product is the whole molecule again, so its energy is no scission's, and its rate is only that of the swap."]}}]}}, "inhibitor_layers": {"Ru(10-10)": {"form": "a layer of C₆H₆N from aniline, held by C–Ru and N–Ru bonds (aniline → C₆H₆N* + ½ H₂)", "molecules_in_the_cell": 3, "molecules_per_nm2": 3.3, "height_Å": 3.7, "bonds_to_the_face": {"N–Ru": {"mean_Å": 2.07}, "C–Ru": {"for_each_molecule": 4.0, "mean_Å": 2.23}}, "share_of_the_face_hidden_from_above": 0.98, "widest_opening_from_above_Å": 0.4, "widest_opening_with_one_missing_Å": 3.5, "energy_of_adding_the_first_eV": {"r²SCAN+rVV10": -3.13, "rev-vdW-DF2": -2.96, "optB88-vdW": -2.72, "spread": "0.41 eV (13%)"}}, "HfO₂": {"form": "a layer of C₆H₆N from aniline, held by N–Hf bonds, in place of some of the face's OH (aniline + OH* → C₆H₆N* + H₂O)", "molecules_in_the_cell": 5, "molecules_per_nm2": 4.2, "height_Å": 4.2, "bonds_to_the_face": {"N–Hf": {"for_each_molecule": 1.6, "mean_Å": 2.26}}, "share_of_the_face_hidden_from_above": 0.95, "widest_opening_from_above_Å": 1.2, "widest_opening_with_one_missing_Å": 2.3, "face's_protons_left_in_the_cell": {"O–H": 3}, "energy_of_adding_the_first_eV": {"r²SCAN+rVV10": 0.23, "rev-vdW-DF2": 0.34, "optB88-vdW": 0.24, "HSE06-D3(BJ)": 0.04, "ωB97M-V": 0.19, "spread": "0.30 eV (130%)"}, "loss_by_heat": {"equation": "C₆H₆N* + H* → aniline", "doubts": ["Some of these results are doubtful; see the notes after them."], "reaction_energy_with_the_by_product_in_the_gas_eV": {"r²SCAN+rVV10": 1.11, "rev-vdW-DF2": 0.84, "optB88-vdW": 1.06, "HSE06-D3(BJ)": 1.26, "ωB97M-V": 1.13, "spread": "0.42 eV (38%)"}, "vibrations": "calculated and estimated", "log10_rate_per_molecule_per_second": {"r²SCAN+rVV10": [4.8, 7.6, 9.0], "rev-vdW-DF2": [6.7, 8.4, 9.4], "optB88-vdW": [4.2, 7.2, 9.0], "HSE06-D3(BJ)": [3.6, 6.8, 8.6], "ωB97M-V": [3.7, 6.9, 8.7], "spread": [3.1, 1.6, 0.8]}, "notes_on_the_results": {"doubts": ["A stretch of its way has no located saddle, and a higher one may lie there.", "Its top has no imaginary vibration among the atoms that were moved, so it's very flat, or needs more of the face to move.", "The layer is crowded, in that its weakest molecule gains 0.5 eV less than a lone one in r²SCAN+rVV10. Any one molecule's loss can relieve that, so a fast loss may only thin the layer."]}}, "loss_by_H₂": {"equation": "C₆H₆N* + H₂ → aniline + H*", "doubts": ["Some of these results are doubtful; see the notes after them."], "reaction_energy_with_the_by_product_in_the_gas_eV": {"r²SCAN+rVV10": 1.56, "rev-vdW-DF2": 1.39, "optB88-vdW": 1.67, "HSE06-D3(BJ)": 1.59, "ωB97M-V": 1.56, "spread": "0.28 eV (18%)"}, "vibrations": "calculated", "log10_rate_per_molecule_per_second": {"r²SCAN+rVV10": [-6.9, -4.4, -3.0], "rev-vdW-DF2": [-6.7, -4.5, -3.0], "optB88-vdW": [-7.7, -4.7, -3.2], "HSE06-D3(BJ)": [-6.9, -4.2, -2.8], "ωB97M-V": [-7.1, -4.7, -3.2], "spread": [1.0, 0.5, 0.4]}, "notes_on_the_results": {"doubts": ["A path with a saddle 0.15 eV lower was passed over, for its poorer product or its other stages.", "The layer is crowded, in that its weakest molecule gains 0.5 eV less than a lone one in r²SCAN+rVV10. Any one molecule's loss can relieve that, so a fast loss may only thin the layer."]}}, "notes_on_the_results": {"doubts": ["At 200 °C, with the inhibitor at 100 Pa and what it gives off at 0.1 Pa, this layer's free energy is about 1.2 eV a cell above that of the clean face, by r²SCAN+rVV10 and a lone molecule's thermal terms. So it would fill only with more of the inhibitor, or less of that gas."]}}}, "precursor_on_a_full_layer": {"Ru(10-10)": {"cell": "0.92 nm², with 103 atoms in the slab and its layer, 3×3 k-points and a cutoff of 540 eV", "doubts": ["Some of these results are doubtful; see the notes after them."], "whole_molecule": {"held_by": "bonding of its Mo to an inhibitor's N, bonding of its Mo to the face's Ru, bonding of its O to the face's Ru, bonding of its Cl to the face's Ru and hydrogen bonding of its Cl to an inhibitor's H", "shortest_distances_Å": {"its O to the face's Ru": 1.98, "its Mo to the face's Ru": 2.67, "its Mo to an inhibitor's N": 2.04}, "height_of_its_Mo_above_the_undisturbed_layer's_highest_heavy_atom_Å": -2.9, "bader_charge_of_the_bound_molecule_e": -1.22, "binding_energy_eV": {"r²SCAN+rVV10": -1.12, "rev-vdW-DF2": -1.0, "optB88-vdW": -1.38, "spread": "0.38 eV (34%)"}, "vibrations": "estimated", "desorption": {"log10_prefactor_per_second_at_400_C": 17.4, "log10_rate_constant_per_second": {"r²SCAN+rVV10": [7.8, 9.9, 11.3], "rev-vdW-DF2": [8.9, 10.8, 12.0], "optB88-vdW": [5.2, 8.0, 9.7], "spread": [3.7, 2.8, 2.3]}}}, "fastest_reaction_by_r²SCAN+rVV10_at_400_C": {"equation": "MoO₂Cl₂ → MoOCl₂* + O*", "doubts": ["Some of these results are doubtful; see the notes after them."], "sort": "scission of its Mo–O bond", "lengths_at_its_top_Å": {"Mo–O, parting": 2.69}, "vibrations": "estimated", "notes_on_the_results": {"doubts": ["By r²SCAN+rVV10 at 400 °C its product mostly falls back, so its rate rests on the assumed further step, and would be higher if that is quicker.", "Its saddle wasn't followed down to the reactants and the products.", "The search moved inhibitors by up to 4.5 Å across the face, and the energies include that. No barrier to those moves was calculated, so the layer may block more than this shows."]}}, "other_reactions": [{"equation": "MoO₂Cl₂ → MoO₂Cl* + Cl*", "doubts": ["Some of these results are doubtful; see the notes after them."], "notes_on_the_results": {"doubts": ["At 400 °C its product mostly falls back.", "Its saddle wasn't followed down to the reactants and the products.", "The search moved inhibitors by up to 1.6 Å across the face, and the energies include that. No barrier to those moves was calculated, so the layer may block more than this shows."]}}, {"equation": "[C₆H₅N]H* + MoO₂Cl₂ → [C₆H₅N]MoOCl₂(OH)*, where the inhibitor's group is in square brackets", "doubts": ["Some of these results are doubtful; see the notes after them."], "notes_on_the_results": {"doubts": ["At 400 °C its product mostly falls back.", "Its saddle wasn't followed down to the reactants and the products."]}}], "notes_on_the_results": {"doubts": ["The search moved inhibitors by up to 3.1 Å across the face, and the energies include that. No barrier to those moves was calculated, so the layer may block more than this shows."]}}, "HfO₂": {"note": "These take the layer as given, though r²SCAN+rVV10 doesn't show it to stay at 250 or 400 or 550 °C.", "cell": "1.19 nm², with 160 atoms in the slab and its layer, 1×1 k-points and a cutoff of 540 eV", "doubts": ["Some of these results are doubtful; see the notes after them."], "not_searched": ["The clean face's reaction O–H* + MoO₂Cl₂ → O–MoOCl₂(OH)* wasn't searched here."], "whole_molecule": {"held_by": "hydrogen bonding of its O to an inhibitor's H", "shortest_distances_Å": {"its O to an inhibitor's H": 2.2}, "height_of_its_Mo_above_the_undisturbed_layer's_highest_heavy_atom_Å": -0.7, "bader_charge_of_the_bound_molecule_e": -0.09, "binding_energy_eV": {"r²SCAN+rVV10": -0.51, "rev-vdW-DF2": -0.35, "optB88-vdW": -0.58, "HSE06-D3(BJ)": -0.58, "spread": "0.23 eV (45%)"}, "vibrations": "estimated", "desorption": {"log10_rate_constant_per_second": {"r²SCAN+rVV10": [12.8, "at once", "at once"], "rev-vdW-DF2": ["at once", "at once", "at once"], "optB88-vdW": [12.2, "at once", "at once"], "HSE06-D3(BJ)": [12.2, "at once", "at once"]}}}, "fastest_reaction_by_r²SCAN+rVV10_at_400_C": {"doubts": ["Some of these results are doubtful; see the notes after them."], "sort": "exchange of its Cl with the face's O–H", "lengths_at_its_top_Å": {"O–H, parting": 1.41, "H–Cl, forming": 1.42, "Mo–O, forming": 1.82}, "reaction_energy_with_the_by_product_in_the_gas_eV": {"r²SCAN+rVV10": 0.06, "rev-vdW-DF2": 0.25, "optB88-vdW": 0.05, "HSE06-D3(BJ)": 0.14, "spread": "0.20 eV"}, "vibrations": "calculated and from the clean face and estimated", "log10_prefactor_per_second_at_400_C": 10.7, "notes_on_the_results": {"doubts": ["Its saddle wasn't followed down to the reactants and the products.", "In the learned potential its products didn't keep the equation's bonds while they lay together on the surface, so only their energy apart is given.", "Other bonds changed too, or an inhibitor was pushed up, and the energies include that."]}}, "other_reactions": [{"doubts": ["Some of these results are doubtful; see the notes after them."], "notes_on_the_results": {"doubts": ["At 400 °C its product mostly falls back.", "Its saddle wasn't followed down to the reactants and the products."]}}, {"doubts": ["Some of these results are doubtful; see the notes after them."], "r²SCAN+rVV10": {"reaction_energy_with_the_by_product_in_the_gas_eV": -0.16}, "notes_on_the_results": {"doubts": ["Its saddle wasn't followed down to the reactants and the products.", "Its saddle is so flat that the precursor's and the reacting atoms' vibrations show no unstable mode, so it may be only a shoulder.", "Other bonds changed too, or an inhibitor was pushed up, and the energies include that."]}}], "notes_on_the_results": {"doubts": ["D3's coefficients for Mo switch near these structures, by a step of about 0.15 eV for each such atom, so HSE06-D3(BJ)'s values are less sure."]}}}, "precursor_on_a_layer_with_one_molecule_missing": {"Ru(10-10)": {"cell": "0.92 nm², with 90 atoms in the slab and its layer, 3×3 k-points and a cutoff of 540 eV", "not_searched": ["No further reaction was searched, since in the learned potential the precursor reacts freely with the face itself."], "whole_molecule": {"held_by": "bonding of its Mo to the face's Ru, bonding of its O to the face's Ru, bonding of its Cl to the face's Ru, hydrogen bonding of its O to an inhibitor's H and hydrogen bonding of its Cl to an inhibitor's H", "shortest_distances_Å": {"its Mo to the face's Ru": 2.59, "its O to the face's Ru": 2.01}, "height_of_its_Mo_above_the_undisturbed_layer's_highest_heavy_atom_Å": 0.2, "bader_charge_of_the_bound_molecule_e": -0.97, "binding_energy_eV": {"r²SCAN+rVV10": -2.57, "rev-vdW-DF2": -2.11, "optB88-vdW": -2.19, "spread": "0.46 eV (18%)"}, "vibrations": "estimated", "desorption": {"log10_prefactor_per_second_at_400_C": 17.4, "log10_rate_constant_per_second": {"r²SCAN+rVV10": [-6.2, -0.9, 2.4], "rev-vdW-DF2": [-1.8, 2.5, 5.2], "optB88-vdW": [-2.6, 4.7]}}}}, "HfO₂": {"note": "These take the layer as given, though r²SCAN+rVV10 doesn't show it to stay at 250 or 400 or 550 °C.", "cell": "1.19 nm², with 149 atoms in the slab and its layer, 1×1 k-points and a cutoff of 540 eV", "doubts": ["Some of these results are doubtful; see the notes after them."], "not_searched": ["The clean face's reaction O–H* + MoO₂Cl₂ → O–MoOCl₂(OH)* wasn't searched here.", "The products of scission of its Mo–Cl bond were only the bound precursor, with a bridging ligand."], "whole_molecule": {"held_by": "bonding of its Mo to the face's O, bonding of its O to the face's Hf and bonding of its Cl to the face's Hf", "shortest_distances_Å": {"its Mo to the face's O": 2.04, "its O to the face's Hf": 2.38}, "height_of_its_Mo_above_the_undisturbed_layer's_highest_heavy_atom_Å": -4.0, "bader_charge_of_the_bound_molecule_e": -0.22, "binding_energy_eV": {"r²SCAN+rVV10": -1.29, "rev-vdW-DF2": -0.87, "optB88-vdW": -1.14, "HSE06-D3(BJ)": -1.29, "spread": "0.42 eV (33%)"}, "vibrations": "estimated", "desorption": {"log10_prefactor_per_second_at_400_C": 18.3, "log10_rate_constant_per_second": {"r²SCAN+rVV10": [6.0, 8.7, 10.5], "rev-vdW-DF2": [10.0, 11.9, 13.0], "optB88-vdW": [7.4, 9.8, 11.4], "HSE06-D3(BJ)": [6.0, 8.8, 10.5], "spread": [4.0, 3.2, 2.5]}}}, "fastest_reaction_by_r²SCAN+rVV10_at_400_C": {"doubts": ["Some of these results are doubtful; see the notes after them."], "sort": "exchange of its Cl with the face's O–H", "lengths_at_its_top_Å": {"O–H, parting": 1.4, "H–Cl, forming": 1.44, "Mo–O, forming": 1.89}, "reaction_energy_with_the_by_product_in_the_gas_eV": {"r²SCAN+rVV10": -0.41, "rev-vdW-DF2": -0.22, "optB88-vdW": -0.4, "HSE06-D3(BJ)": -0.64, "spread": "0.42 eV (102%)"}, "vibrations": "calculated and from the clean face and estimated", "log10_prefactor_per_second_at_400_C": 13.2, "notes_on_the_results": {"doubts": ["Its own way in had a hump, which isn't counted, since in the learned potential another pose gets to the face more easily. No path between the two was searched.", "In DFT its products didn't keep the equation's bonds while they lay together on the surface, so only their energy apart is given.", "Other bonds changed too, or an inhibitor was pushed up, and the energies include that."]}}, "notes_on_the_results": {"doubts": ["Other bonds changed too, or an inhibitor was pushed up, and the energies include that.", "D3's coefficients for Mo switch near these structures, by a step of about 0.14 eV for each such atom, so HSE06-D3(BJ)'s values are less sure."]}}}, "comparison": {"about": "These are calculated steps on ideal slabs, and no forecast of whether or where a film grows, even where the methods agree. A rule that we built on such steps called 22 of 50 published cases of selective deposition rightly (44%), where always saying “no selectivity” gets 25. What follows comes from the same states as the rates above. The precursor's uptake is how often an empty site gains it for at least a second. Where the bound molecule stays that long, every collision is assumed to count, less any that a calculated saddle before that state turns back. Otherwise it's the collisions times the chance of its likeliest reaction that leaves its central atom there. It has a range where a product can fall back or carry that atom off, or where the whole molecule, if it ignored its neighbours, would fill most sites but leaves within a second, as the further step that uses that state up takes a second or no time. Where r²SCAN+rVV10 has a by-product leave within that second, its calculated exit is the further step, and gives no range. By our own criterion the inhibitor stays where a lone molecule takes the layer's form within 100 s at 100 Pa, and then can't return to the gas within a second. A form that loses an H to a metal, or an acidic one to a bare metallic nitride's N or a metal's adsorbed O (whose hop to the metal is assumed), stays instead unless it's over 0.2 eV uphill in free energy, with that H adsorbed or gone as H₂ at 0.1 Pa, and always where we lack the H's energy. The layer is then taken to be complete, unless heat removes one of its molecules, or takes one over the top of a scission on a metal (other than a β hydrogen's), within a second, which may only thin it, and the precursor then has no rate. Nor has it where a form that wouldn't last crosses such a top, or loses one of two fragments other than H, sooner than it returns to the gas. Otherwise, where no form stays the surface is taken to be clean, though a few molecules may still break there, and where only another form does, whose layer wasn't calculated, the precursor has no rate. A layer is full by our own cut-off on what a further molecule gains, and a missing molecule's site is as it was before the inhibitor came. Further bonds, cross-links and reactions of a molecule's leftover ligands are left out, and only a few sorts of loss were searched. A form that has given off a by-product is assumed not to return, though on a hydroxylated oxide it might, by taking a neighbouring OH's proton.", "the_inhibitor's_fate": {"Ru(10-10)": {"note": "These leave out its decomposition, which has no calculated rate.", "r²SCAN+rVV10": ["stays unless it decomposes", "stays unless it decomposes", "stays unless it decomposes"], "rev-vdW-DF2": ["stays unless it decomposes", "stays unless it decomposes", "stays unless it decomposes"], "optB88-vdW": ["stays unless it decomposes", "stays unless it decomposes", "stays unless it decomposes"]}, "HfO₂": {"r²SCAN+rVV10": ["thins or decomposes", "thins or decomposes", "thins or decomposes"], "rev-vdW-DF2": ["thins or decomposes", "thins or decomposes", "thins or decomposes"], "optB88-vdW": ["thins or decomposes", "thins or decomposes", "thins or decomposes"], "HSE06-D3(BJ)": ["thins or decomposes", "thins or decomposes", "thins or decomposes"], "ωB97M-V": ["thins or decomposes", "thins or decomposes", "thins or decomposes"]}}, "log10_of_the_precursor's_uptake_on_Ru(10-10)_over_that_on_HfO₂": {"without the inhibitor": {"r²SCAN+rVV10": [0.0, 0.0, 0.0], "rev-vdW-DF2": [0.0, 0.0, 0.1], "optB88-vdW": [0.0, 0.0, 0.0], "spread": [0.0, 0.0, 0.1]}}, "at_400_C": {"the inhibitor": "By r²SCAN+rVV10, on Ru(10-10) the inhibitor stays unless it decomposes, and on HfO₂ it thins or decomposes. On Ru(10-10) the layer's form comes from scission of its N–H bond, but a lone molecule mostly reacts by scission of one of its C–H bonds, from which no way to that form was calculated. On Ru(10-10) no rate is given for the layer's loss by heat or H₂. On HfO₂ heat removes a better-held molecule of the layer in very roughly 10^-8 s (C₆H₆N* + H* → aniline, +1.1 eV). What that leaves can differ from the calculated gap.", "without the inhibitor": "By r²SCAN+rVV10, on Ru(10-10) the precursor binds by 4.8 eV and stays, and is assumed to be taken up at every collision, which is an upper limit, as any barrier on its way in is left out. On HfO₂ the precursor is taken up by reacting (O–H* + MoO₂Cl₂ → O–MoO₂Cl* + HCl), at very roughly 10^4 s⁻¹. On HfO₂ the top is approximate, so the rate is rough. Its calculated uptake is within tenfold on the two by all 3 methods. It's over 1 s⁻¹ on both by all 3 methods."}}}